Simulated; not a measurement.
{"step": "Al(CH3)Cl* → Al(CH3)* + Cl*", "face": "γ-TiAl(110)", "about": "Part of a network of reactions for the thermal atomic layer deposition of TiAl on itself. The slab was cut from the crystal at rev-vdW-DF2's lattice (a = 2.808, c = 4.064 Å), and is 8.4 Å thick, with its lowest 57% of atoms held and Al outermost. Its indices are those of the usual four-atom cell, whose a is √2 times that one. In rev-vdW-DF2 it had the lowest surface energy, by only 1 to 3%, of 8 endings of 5 low-index faces that aren't polar, each in its smallest cell, at chemical potentials midway between those of the film's equilibria with its two neighbouring solids. In rev-vdW-DF2's tests of this slab with Cl, CO and an adatom, a finer k-mesh than the energies' moved an energy of adsorption by up to 0.02 eV (1.3%), a wider cell (where the site was the same) by 0.02 eV (1.4%), and more held layers by 0.09 eV (6.0%), where the percentages are of those energies' mean size. The film is taken to be this form of the crystal, though it may grow in another, or be amorphous. The clean slab has no moment in rev-vdW-DF2, but r²SCAN+rVV10 has a magnetic state that is 5 meV an atom lower, which isn't used.", "method": "Plane-wave PAW DFT in our DFT code. rev-vdW-DF2 made the structures and vibrations, from starts that learned potentials proposed, and r²SCAN+rVV10, optB88-vdW and RPBE are single points on those structures. optB88-vdW is close kin to rev-vdW-DF2, so their agreement shows little, and RPBE has no dispersion, so it binds large fragments too weakly. A star marks what is adsorbed. Each fragment is alone in its cell on a clean face, where a film that grows is crowded and rough. Energies are electronic, with no zero-point energy unless they say so. The slab is Al48Ti36, with its lowest 48 atoms held, in a cell of 1.37 nm² by 25 Å, with a dipole correction. Its k-mesh is 2×2 shifted for structures and 3×3 for energies, which are extrapolated from a Gaussian smearing of 0.2 eV. Each energy had a search for lower electronic states. rev-vdW-DF2's also tested for a magnet, and the other methods have spin only where it found one. Wavenumbers are with the slab held still, so by the reduced mass the stretch of a bond to one of its atoms is too low, by up to about half where that atom is much the lighter. Reactants and products are each at their lowest found, and apart, from runs that aren't among those timed here. Atoms count as bonded within 1.22 times the sum of their covalent radii plus 0.1 Å, and hollows of different stacking aren't told apart.", "search": "The learned potential PET-MAD began 18 scans and 40 guesses with the bonds half made, and refined the lowest, which it also tried at 24 other places. Another learned potential climbed from 32 copies of the lowest tops. DFT tried 2 of the lowest paths, and a lower one may exist. Moves between sites and conformers are taken to be faster than the step. One calculator jumped between all these structures, which is the likely cause of any warning on its trajectory's energy.", "known_errors": ["Against 15 barriers of small molecules on Ru, Rh, Ir and NiAl, derived from measurements (three are those of functionals that match molecular beams, one of them RPBE), the mean absolute error was 0.41 eV (46% of the mean size) in rev-vdW-DF2, 0.50 (55%) in r²SCAN+rVV10, 0.35 (39%) in optB88-vdW and 0.16 (18%) in RPBE. On average rev-vdW-DF2 put the 7 from the gas 0.56 eV (77%) too low, the 5 splittings on the surface 0.29 eV (31%) too low and the 3 recombinations 0.28 eV (22%) too high. In rev-vdW-DF2, 29 differences between them of over 0.2 eV (0.87 on average) were 58% off, and 86% had the right sign. So rev-vdW-DF2 missed our pass mark (0.2 eV and 25%, with differences under 50% off and 85% right in sign). RPBE met it. Trends between faces are barely tested. No measured case had a halogen, a precursor or a large ligand, or was on Mo or a silicide.", "In all 26 whole reactions that were checked against tabulated enthalpies (of metal halides, carbonyls and RuO₄), all four methods put the way from the gaseous precursor to the film too far uphill, by a mean 1.6 to 1.9 eV a molecule (47% to 57% of the mean size). Their spread doesn't show this error, and how it's shared among the steps is unknown.", "A random 162 steps were searched again on PET-MAD alone, about three times as hard and from another seed. In rev-vdW-DF2 its top was over 0.1 eV lower (about 14% of a typical barrier) in 24, and that much higher in 11. Only 10 of the lower ones were converged saddles that lead to the products, and those were at most 0.5 eV lower.", "As a test of the program alone, VASP made r²SCAN+rVV10 single points on the same structures for 1099 steps of smaller fragments without spin. Its barriers differed from our DFT code's by a mean 0.004 eV (0.6% of their mean size), and by at most 0.03."], "outcome": "The top is a saddle that was converged on DFT's forces, with a negative curvature along its mode. DFT relaxations from its two sides gave the structures before and after it. Those could stop at 0.05 eV/Å, so either may be a shelf and no true minimum.", "top_above_the_reactants_eV": {"rev-vdW-DF2": 0.15, "r²SCAN+rVV10": 0.19, "optB88-vdW": 0.15, "RPBE": 0.16, "range": "0.04 eV, 25% of their mean size (0.04 eV without RPBE)"}, "reaction_energy_eV": {"rev-vdW-DF2": 0.12, "r²SCAN+rVV10": 0.15, "optB88-vdW": 0.14, "RPBE": 0.12, "range": "0.03 eV, 23% of their mean size (0.03 eV without RPBE)", "signs": "agree"}, "rates": {"about": "By transition-state theory, at kT/h over the highest in free energy of the top and the two sides, with no tunnelling, diffusion or count of equivalent paths. Where two fragments meet, a constant is per site, and is to be multiplied by both coverages. The adsorbate's atoms vibrate harmonically on a rigid slab, with imaginary modes and those under 50 cm⁻¹ raised to that, which understates the entropy of what is loosely bound.", "°C": [200, 300, 400], "forward": {"rev-vdW-DF2_zero_point_change_to_the_top_eV": -0.01, "rev-vdW-DF2_prefactor_over_the_top_at_300_°C_per_s": "4.7e+12", "log10_rate_constant_per_s": {"rev-vdW-DF2": [11.1, 11.4, 11.6], "r²SCAN+rVV10": [10.7, 11.0, 11.3], "optB88-vdW": [11.1, 11.4, 11.6], "RPBE": [11.0, 11.3, 11.6], "range": [0.4, 0.4, 0.3], "range_without_RPBE": [0.4, 0.4, 0.3]}}, "backward": {"rev-vdW-DF2_zero_point_change_to_the_top_eV": 0.0, "rev-vdW-DF2_prefactor_over_the_top_at_300_°C_per_s": "1.7e+12", "log10_rate_constant_per_s": {"rev-vdW-DF2": [11.9, 12.0, 12.0], "r²SCAN+rVV10": [11.8, 11.9, 11.9], "optB88-vdW": [12.1, 12.1, 12.1], "RPBE": [11.8, 11.9, 11.9], "range": [0.3, 0.2, 0.2], "range_without_RPBE": [0.3, 0.2, 0.2]}}}, "in_rev-vdW-DF2": {"apart": {"Al(CH3)Cl*": "Al to 4 Al and 1 Ti; Cl to 1 Al", "Al(CH3)*": "Al to 4 Al and 1 Ti", "Cl*": "Cl to 2 Al"}, "along_the_path": {"before": {"eV_against_the_top_on_the_structures_mesh": -0.14, "parting_Al1–Cl6_Å": 2.43, "bonded": "Al to 4 Al and 1 Ti; Cl to 1 Al"}, "top": {"eV_against_the_top_on_the_structures_mesh": 0.0, "parting_Al1–Cl6_Å": 3.44, "bonded": "Al to 4 Al and 1 Ti; Cl to 1 Al"}, "after": {"eV_against_the_top_on_the_structures_mesh": -0.06, "parting_Al1–Cl6_Å": 3.73, "bonded": "Al to 4 Al and 1 Ti; Cl to 2 Al"}}, "at_the_top": {"bonds_to_the_slab_Å": {"Al1–Ti(s)": [2.58], "Al1–Al(s)": [2.76, 2.78, 2.93, 2.95], "Cl6–Al(s)": [2.27]}, "own_bonds_Å": {"Al1–C2": 1.97, "C2–H3": 1.1, "C2–H4": 1.1, "C2–H5": 1.1}, "bader_charge_e": -0.89, "bader_charges_e": {"Al1": 0.64, "C2": -0.72, "H3": 0.01, "H4": 0.01, "H5": 0.01, "Cl6": -0.83}, "work_function_eV": {"clean": 4.29, "with_it": 4.5}, "d_band_centre_of_the_bonded_atoms_when_clean_eV": 1.13, "largest_move_of_a_slab_atom_Å": 0.19, "wavenumbers_cm-1": "45i 52 60 76 95 122 196 211 247 624 636 649 1167 1390 1393 2936 3018 3021", "structure_Å": "Al1 0.00 0.00 1.24; C2 0.08 0.17 3.20; H3 0.67 1.05 3.50; H4 0.54 -0.73 3.64; H5 -0.93 0.27 3.62; Cl6 -2.12 -2.54 2.20; Ti(s) -0.07 -0.25 -1.33; Al(s) 2.08 -1.63 -0.01; Al(s) -2.19 -1.63 0.13; Al(s) 2.16 1.15 -0.02; Al(s) -2.19 1.17 -0.02"}}, "run_times": ["a search for a fragment's poses with the learned potential PET-MAD (90 atoms): 490 s on 16 vCPUs (AMD EPYC).", "a search for a step's saddles with the learned potential PET-MAD (90 atoms): 1,207 s on 16 vCPUs (AMD EPYC).", "rev-vdW-DF2 search for a saddle and its ends in our DFT code, with the learned potential PET-MAD choosing the steps (90 atoms): 929 s on 16 vCPUs (AMD EPYC).", "rev-vdW-DF2 relaxation of a slab in our DFT code (84 atoms): 24 s on 16 vCPUs (AMD EPYC).", "rev-vdW-DF2 single point on a slab in our DFT code, with a search for lower electronic states, 3 runs (84 to 90 atoms): 22 to 261 s each on 16 vCPUs (AMD EPYC).", "r²SCAN+rVV10 single point on a slab in our DFT code, with a search for lower electronic states, 2 runs (84 to 90 atoms): 85 to 155 s each on 16 vCPUs (AMD EPYC).", "optB88-vdW single point on a slab in our DFT code, with a search for lower electronic states, 2 runs (84 to 90 atoms): 35 to 46 s each on 16 vCPUs (AMD EPYC).", "RPBE single point on a slab in our DFT code, with a search for lower electronic states, 2 runs (84 to 90 atoms): 26 to 116 s each on 16 vCPUs (AMD EPYC, Intel Xeon).", "searches for saddles and their ends with a learned potential, and not DFT (90 atoms): 39 s on one shared H100.", "rev-vdW-DF2 force constants of an adsorbate by finite differences in our DFT code (90 atoms): 597 s on 16 vCPUs (AMD EPYC)."]}